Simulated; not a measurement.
{"material": "amorphous Sc₀.₇Ca₀.₃O₁.₃₅ on Si", "family": "amorphous insulators on silicon, germanium and other cubic channels", "design": {"channel": "Si", "host": "Sc", "guest": "Ca", "share": 0.3, "nitrogen": 0}, "what": "one periodic stack of amorphous Sc₀.₇Ca₀.₃O₁.₃₅ and Si(001), with two interfaces", "formula": "Ca15Sc36O85Si88", "method": "A stack is periodic, with two abrupt interfaces on Si(001), and has no native oxide, interlayer, hydrogen or fixed charge. The insulator has just enough extra anions to take the electrons of the faces' cut bonds. The insulator was melted and quenched between the faces by the learned potential PET-MAD, with every mass set to 25 u, under restraints that keep the channel whole, its back bonds free of anions, the anions apart and the film unpolarised. Then r²SCAN relaxed it for up to about eight steps at one k-point, with the channel's inner planes held, and lined up the two sides by the potentials at their atoms. The insulator's edges are medians over 6 cells of the glass alone, which PET-MAD quenched and r²SCAN relaxed. They are from PBE0 with 1/ε∞ of exact exchange, in one snapshot of PET-MAD's zero-point and 300 K vibrations. The channel's edges are HSE06's at r²SCAN's lattice, with the valence edge raised as spin–orbit coupling raises r²SCAN's. The code is our DFT code, but for the channel's lattice and spin–orbit shift and the glass's ε∞, which are VASP's.", "check_against_measurements": {"summary": "This method failed its check, against internal photoemission from one group on 12 channels and photoemission from seven groups on silicon. Between channels, a change in the insulator's conduction edge over the channel's valence edge was 0.68 eV off (root mean square), where 0.5 was allowed and predicting no change gives 0.70. A change of insulator was 0.69 eV off for electrons, against 0.64, and 0.87 for holes, against 0.92. Without silica, both were about twice as far off as predicting no change. Against internal photoemission, the conduction edges of insulators other than silica lay 0.5 eV too low on silicon, on average, and 0.5 eV too high on germanium. Barriers for holes were 0.7 eV too high on average, and Al₂O₃'s and HfO₂'s on silicon 0.9 to 2.3 eV too high. Nine of the alloy channels weren't compared, SiGe among them. The channel's gap, which the barrier for electrons subtracts, is unchecked, as are the density, the permittivity and the bonds.", "properties": {}}, "caveats": ["The potential feels no long-range field, and it sets where the ions near the interface end up, and so the interface's dipole. Melting eight pairs again in r²SCAN moved their mean barriers by up to 0.7 eV, and the standard errors leave that out.", "A stack has a gap if r²SCAN gives it over 0.3 eV at its one k-point. The others are averaged in, and the mean is unsound if they are the majority.", "By our own rule, a cell is partly crystallised if its cations' strongest Bragg peak is over half a perfect crystal's. Glassy ones have 0.15 to 0.4 of it, and some lie between.", "The hybrid's gaps of these glasses can miss those of real films by about 2 eV either way. Silica's is 9.9 eV against a measured 8.9 (Afanas'ev and Stesmans, 2000)."], "against_photoemission": "This very pair wasn't compared. In the check's Sc₂O₃ on Si, the insulator's conduction edge over the channel's valence edge is 0.33 eV below one group's measured value, and the barrier for holes is 0.51 eV above what follows from that group's gap of the insulator. This design may miss by another amount.", "this_stack": {"electron_barrier_ev": 1.901, "hole_barrier_ev": 2.74, "r2scan_gap_at_one_k_point_ev": 1.258}, "mean_of_all_stacks": {"electron_barrier_ev": 1.693, "hole_barrier_ev": 2.948, "percent_with_a_gap": 100.0}, "partly_crystallised": false, "strongest_bragg_peak_of_the_cations": 0.206, "mean_atom_of_the_channel_faces": {"bonds_to_insulator_anions": 2.0, "bonds_to_insulator_cations": 0.0, "bonds_along_the_face": 0.0, "share_with_under_four_bonds": 0.0}, "largest_force_left_ev_angstrom": 0.12, "quench_ps": 13.8, "structure_from_learned_potential": {"lattice_angstrom": [[10.88, 0.0, 0.0], [0.0, 10.88, 0.0], [0.0, 0.0, 31.951]], "sites_fractional": [["Si", 0.9907, 0.976, 0.4168], ["Si", 0.2778, 0.2727, 0.4262], ["Si", 0.0151, 0.5209, 0.4309], ["Si", 0.2187, 0.7372, 0.4288], ["Si", 0.5138, 0.0247, 0.4211], ["Si", 0.7416, 0.2086, 0.4246], ["Si", 0.4908, 0.4776, 0.4288], ["Si", 0.7654, 0.7837, 0.4243], ["Si", 0.1253, 0.3797, 0.3873], ["Si", 0.373, 0.1318, 0.3805], ["Si", 0.1277, 0.864, 0.3775], ["Si", 0.3758, 0.6266, 0.3896], ["Si", 0.6311, 0.3681, 0.3857], ["Si", 0.8786, 0.1192, 0.3788], ["Si", 0.6229, 0.8801, 0.3806], ["Si", 0.8699, 0.6235, 0.3866], ["Si", 0.0045, 0.2546, 0.3416], ["Si", 0.2507, 0.0001, 0.3395], ["Si", 0.9936, 0.7422, 0.3395], ["Si", 0.2519, 0.5029, 0.3431], ["Si", 0.5038, 0.2528, 0.3399], ["Si", 0.7491, 0.9995, 0.3378], ["Si", 0.4963, 0.747, 0.3423], ["Si", 0.7494, 0.4984, 0.3423], ["Si", 0.125, 0.125, 0.2979], ["Si", 0.375, 0.375, 0.2979], ["Si", 0.125, 0.625, 0.2979], ["Si", 0.375, 0.875, 0.2979], ["Si", 0.625, 0.125, 0.2979], ["Si", 0.875, 0.375, 0.2979], ["Si", 0.625, 0.625, 0.2979], ["Si", 0.875, 0.875, 0.2979], ["Si", 0.0, 0.0, 0.2554], ["Si", 0.25, 0.25, 0.2554], ["Si", 0.0, 0.5, 0.2554], ["Si", 0.25, 0.75, 0.2554], ["Si", 0.5, 0.0, 0.2554], ["Si", 0.75, 0.25, 0.2554], ["Si", 0.5, 0.5, 0.2554], ["Si", 0.75, 0.75, 0.2554], ["Si", 0.125, 0.375, 0.2128], ["Si", 0.375, 0.125, 0.2128], ["Si", 0.125, 0.875, 0.2128], ["Si", 0.375, 0.625, 0.2128], ["Si", 0.625, 0.375, 0.2128], ["Si", 0.875, 0.125, 0.2128], ["Si", 0.625, 0.875, 0.2128], ["Si", 0.875, 0.625, 0.2128], ["Si", 0.0, 0.25, 0.1703], ["Si", 0.25, 0.0, 0.1703], ["Si", 0.0, 0.75, 0.1703], ["Si", 0.25, 0.5, 0.1703], ["Si", 0.5, 0.25, 0.1703], ["Si", 0.75, 0.0, 0.1703], ["Si", 0.5, 0.75, 0.1703], ["Si", 0.75, 0.5, 0.1703], ["Si", 0.125, 0.125, 0.1277], ["Si", 0.375, 0.375, 0.1277], ["Si", 0.125, 0.625, 0.1277], ["Si", 0.375, 0.875, 0.1277], ["Si", 0.625, 0.125, 0.1277], ["Si", 0.875, 0.375, 0.1277], ["Si", 0.625, 0.625, 0.1277], ["Si", 0.875, 0.875, 0.1277], ["Si", 0.006, 0.994, 0.0814], ["Si", 0.2503, 0.2529, 0.0831], ["Si", 0.0037, 0.4981, 0.0827], ["Si", 0.2501, 0.7524, 0.0803], ["Si", 0.5002, 0.9994, 0.0829], ["Si", 0.7545, 0.2449, 0.084], ["Si", 0.4981, 0.5006, 0.0866], ["Si", 0.7512, 0.7474, 0.0858], ["Si", 0.1276, 0.3762, 0.0364], ["Si", 0.384, 0.1358, 0.0397], ["Si", 0.1321, 0.8766, 0.0308], ["Si", 0.3798, 0.6184, 0.0404], ["Si", 0.6258, 0.3777, 0.0459], ["Si", 0.8733, 0.1145, 0.039], ["Si", 0.6236, 0.8638, 0.0421], ["Si", 0.8779, 0.6278, 0.042], ["Si", 0.0144, 0.2251, 0.9967], ["Si", 0.2483, 0.0454, 0.9912], ["Si", 0.9723, 0.7594, 0.9912], ["Si", 0.2814, 0.4812, 0.9929], ["Si", 0.4992, 0.2815, 0.9972], ["Si", 0.7609, 0.9631, 0.9977], ["Si", 0.5254, 0.7183, 0.9967], ["Si", 0.7326, 0.5126, 0.0038], ["O", 0.2304, 0.8178, 0.4714], ["O", 0.7309, 0.7937, 0.8717], ["Sc", 0.9084, 0.0678, 0.8475], ["Sc", 0.0638, 0.0278, 0.5749], ["Sc", 0.151, 0.9356, 0.8369], ["O", 0.8944, 0.9913, 0.5364], ["Sc", 0.8521, 0.1676, 0.5281], ["O", 0.8133, 0.2376, 0.4678], ["Sc", 0.5662, 0.5164, 0.6629], ["O", 0.2522, 0.5427, 0.9482], ["O", 0.8719, 0.4336, 0.7177], ["Sc", 0.5943, 0.6797, 0.828], ["O", 0.5766, 0.5141, 0.7941], ["O", 0.3299, 0.9845, 0.8221], ["O", 0.5601, 0.5137, 0.4716], ["O", 0.3852, 0.4964, 0.5421], ["O", 0.2007, 0.7986, 0.8716], ["O", 0.2141, 0.0064, 0.5351], ["O", 0.7677, 0.1876, 0.7278], ["Sc", 0.7883, 0.3134, 0.6779], ["Ca", 0.1022, 0.4588, 0.7229], ["O", 0.65, 0.9617, 0.7191], ["Sc", 0.0685, 0.2994, 0.6229], ["O", 0.5696, 0.2472, 0.9525], ["Ca", 0.0404, 0.7185, 0.6254], ["O", 0.2291, 0.3518, 0.5832], ["O", 0.5197, 0.2525, 0.8498], ["Sc", 0.8181, 0.8803, 0.5857], ["O", 0.3238, 0.0434, 0.9472], ["O", 0.455, 0.1949, 0.5764], ["O", 0.9562, 0.2548, 0.9504], ["O", 0.6823, 0.9963, 0.9567], ["Sc", 0.5445, 0.8163, 0.599], ["Sc", 0.7758, 0.2699, 0.9306], ["O", 0.91, 0.1387, 0.7927], ["O", 0.0737, 0.3779, 0.8785], ["O", 0.9852, 0.6851, 0.948], ["O", 0.3815, 0.8615, 0.7039], ["O", 0.3883, 0.1435, 0.6727], ["O", 0.3901, 0.5734, 0.679], ["O", 0.8498, 0.7057, 0.5993], ["O", 0.6387, 0.6194, 0.982], ["O", 0.7844, 0.4006, 0.7989], ["O", 0.0636, 0.8368, 0.567], ["Sc", 0.5762, 0.8692, 0.5012], ["Ca", 0.4303, 0.581, 0.9072], ["O", 0.2503, 0.2064, 0.4709], ["O", 0.2355, 0.6556, 0.612], ["Ca", 0.2696, 0.8053, 0.5592], ["O", 0.6837, 0.8829, 0.6332], ["O", 0.9075, 0.9667, 0.7118], ["Ca", 0.3713, 0.8802, 0.9078], ["O", 0.3826, 0.8832, 0.6141], ["Sc", 0.7604, 0.0084, 0.6681], ["Sc", 0.8627, 0.7526, 0.8319], ["Sc", 0.9348, 0.4295, 0.843], ["O", 0.1938, 0.3214, 0.6707], ["Ca", 0.004, 0.8465, 0.5009], ["Sc", 0.3359, 0.2415, 0.622], ["O", 0.4645, 0.3801, 0.6282], ["Sc", 0.7857, 0.03, 0.761], ["O", 0.1669, 0.106, 0.6241], ["Ca", 0.2305, 0.3661, 0.8269], ["O", 0.4494, 0.9775, 0.4648], ["O", 0.1335, 0.1421, 0.9774], ["O", 0.7887, 0.1091, 0.8917], ["O", 0.6096, 0.3988, 0.7109], ["Sc", 0.0358, 0.0483, 0.6734], ["Sc", 0.5554, 0.8009, 0.726], ["Sc", 0.4414, 0.1824, 0.9084], ["Sc", 0.3, 0.9803, 0.6588], ["O", 0.3894, 0.3763, 0.9806], ["O", 0.1921, 0.8322, 0.7815], ["Ca", 0.0489, 0.8199, 0.7327], ["O", 0.7794, 0.4395, 0.9626], ["O", 0.0082, 0.2135, 0.5572], ["Sc", 0.7173, 0.5254, 0.7503], ["Ca", 0.5627, 0.1772, 0.7122], ["O", 0.2804, 0.3707, 0.7543], ["Ca", 0.1173, 0.6072, 0.8991], ["O", 0.0352, 0.3874, 0.7896], ["O", 0.3828, 0.3746, 0.441], ["O", 0.8874, 0.8733, 0.4351], ["O", 0.1425, 0.8769, 0.6653], ["O", 0.6302, 0.6453, 0.7063], ["Sc", 0.8115, 0.5312, 0.5924], ["Sc", 0.3156, 0.7274, 0.8235], ["Sc", 0.2473, 0.0136, 0.4784], ["O", 0.5249, 0.6263, 0.6022], ["Sc", 0.8906, 0.2987, 0.7641], ["O", 0.4674, 0.7623, 0.5317], ["O", 0.7912, 0.3666, 0.8803], ["Sc", 0.5365, 0.5901, 0.5355], ["O", 0.6557, 0.9014, 0.5531], ["O", 0.9809, 0.4546, 0.5959], ["O", 0.285, 0.559, 0.8405], ["O", 0.7561, 0.6928, 0.7863], ["O", 0.6133, 0.5479, 0.875], ["O", 0.9505, 0.2221, 0.6635], ["Sc", 0.6767, 0.965, 0.8959], ["Ca", 0.7839, 0.6049, 0.9157], ["Sc", 0.2794, 0.2218, 0.7192], ["O", 0.9608, 0.9035, 0.8207], ["O", 0.4643, 0.753, 0.9525], ["O", 0.0655, 0.0165, 0.4582], ["O", 0.2888, 0.2545, 0.8899], ["O", 0.6276, 0.1146, 0.4363], ["O", 0.7219, 0.2723, 0.5498], ["Ca", 0.7533, 0.4319, 0.4887], ["O", 0.6964, 0.7659, 0.4685], ["Ca", 0.0745, 0.4051, 0.5366], ["O", 0.0783, 0.0877, 0.8689], ["Sc", 0.3155, 0.9589, 0.7581], ["Sc", 0.5009, 0.0852, 0.8205], ["Ca", 0.37, 0.2969, 0.5254], ["Sc", 0.3493, 0.5143, 0.6039], ["Sc", 0.6382, 0.3957, 0.8408], ["O", 0.4205, 0.1195, 0.7601], ["O", 0.7142, 0.5453, 0.5413], ["O", 0.1145, 0.6323, 0.4418], ["O", 0.5081, 0.0251, 0.8839], ["Sc", 0.2743, 0.7103, 0.6729], ["O", 0.68, 0.1698, 0.6477], ["O", 0.1885, 0.0571, 0.7208], ["O", 0.1202, 0.6505, 0.699], ["Sc", 0.1206, 0.2252, 0.9086], ["O", 0.8709, 0.8697, 0.9818], ["O", 0.6713, 0.0189, 0.811], ["O", 0.4558, 0.7437, 0.8624], ["Ca", 0.424, 0.5158, 0.749], ["O", 0.4629, 0.7409, 0.777], ["O", 0.9195, 0.9896, 0.6249], ["O", 0.965, 0.4703, 0.4753], ["O", 0.9335, 0.6054, 0.8592], ["Sc", 0.6107, 0.2694, 0.6001], ["O", 0.7136, 0.4243, 0.6313]]}, "structure_after_r2scan": {"lattice_angstrom": [[10.88, 0.0, 0.0], [0.0, 10.88, 0.0], [0.0, 0.0, 31.951]], "sites_fractional": [["Si", 0.9879, 0.979, 0.4186], ["Si", 0.2801, 0.2722, 0.4274], ["Si", 0.023, 0.5231, 0.4314], ["Si", 0.22, 0.7421, 0.4292], ["Si", 0.5171, 0.026, 0.4247], ["Si", 0.7346, 0.2198, 0.4276], ["Si", 0.4844, 0.481, 0.429], ["Si", 0.7685, 0.7794, 0.4256], ["Si", 0.1279, 0.3786, 0.3881], ["Si", 0.3758, 0.13, 0.3823], ["Si", 0.126, 0.869, 0.3786], ["Si", 0.3738, 0.6295, 0.3895], ["Si", 0.6261, 0.3721, 0.386], ["Si", 0.8744, 0.1254, 0.3823], ["Si", 0.6246, 0.8805, 0.3831], ["Si", 0.8731, 0.6224, 0.3868], ["Si", 0.0033, 0.2541, 0.3423], ["Si", 0.2518, 0.0011, 0.34], ["Si", 0.9954, 0.744, 0.3397], ["Si", 0.2518, 0.5032, 0.343], ["Si", 0.5033, 0.2521, 0.3401], ["Si", 0.7501, 0.0013, 0.3395], ["Si", 0.498, 0.7492, 0.3427], ["Si", 0.7495, 0.4986, 0.3423], ["Si", 0.125, 0.125, 0.2979], ["Si", 0.375, 0.375, 0.2979], ["Si", 0.125, 0.625, 0.2979], ["Si", 0.375, 0.875, 0.2979], ["Si", 0.625, 0.125, 0.2979], ["Si", 0.875, 0.375, 0.2979], ["Si", 0.625, 0.625, 0.2979], ["Si", 0.875, 0.875, 0.2979], ["Si", 0.0, 0.0, 0.2554], ["Si", 0.25, 0.25, 0.2554], ["Si", 0.0, 0.5, 0.2554], ["Si", 0.25, 0.75, 0.2554], ["Si", 0.5, 0.0, 0.2554], ["Si", 0.75, 0.25, 0.2554], ["Si", 0.5, 0.5, 0.2554], ["Si", 0.75, 0.75, 0.2554], ["Si", 0.125, 0.375, 0.2128], ["Si", 0.375, 0.125, 0.2128], ["Si", 0.125, 0.875, 0.2128], ["Si", 0.375, 0.625, 0.2128], ["Si", 0.625, 0.375, 0.2128], ["Si", 0.875, 0.125, 0.2128], ["Si", 0.625, 0.875, 0.2128], ["Si", 0.875, 0.625, 0.2128], ["Si", 0.0, 0.25, 0.1703], ["Si", 0.25, 0.0, 0.1703], ["Si", 0.0, 0.75, 0.1703], ["Si", 0.25, 0.5, 0.1703], ["Si", 0.5, 0.25, 0.1703], ["Si", 0.75, 0.0, 0.1703], ["Si", 0.5, 0.75, 0.1703], ["Si", 0.75, 0.5, 0.1703], ["Si", 0.125, 0.125, 0.1277], ["Si", 0.375, 0.375, 0.1277], ["Si", 0.125, 0.625, 0.1277], ["Si", 0.375, 0.875, 0.1277], ["Si", 0.625, 0.125, 0.1277], ["Si", 0.875, 0.375, 0.1277], ["Si", 0.625, 0.625, 0.1277], ["Si", 0.875, 0.875, 0.1277], ["Si", 0.0034, 0.9951, 0.0816], ["Si", 0.249, 0.2538, 0.084], ["Si", 0.002, 0.4995, 0.084], ["Si", 0.2479, 0.7539, 0.0815], ["Si", 0.4984, 0.001, 0.084], ["Si", 0.7531, 0.246, 0.085], ["Si", 0.4963, 0.5018, 0.0877], ["Si", 0.7489, 0.7491, 0.0865], ["Si", 0.1237, 0.3766, 0.0384], ["Si", 0.3821, 0.1364, 0.0411], ["Si", 0.13, 0.8772, 0.0319], ["Si", 0.3749, 0.619, 0.0427], ["Si", 0.6239, 0.378, 0.0479], ["Si", 0.8664, 0.1152, 0.0397], ["Si", 0.6181, 0.8653, 0.0436], ["Si", 0.8758, 0.6281, 0.0439], ["Si", 0.0093, 0.2273, 0.0001], ["Si", 0.2438, 0.0477, 0.9939], ["Si", 0.9683, 0.7607, 0.9943], ["Si", 0.276, 0.4818, 0.9964], ["Si", 0.4952, 0.2837, 0.9999], ["Si", 0.7545, 0.9627, 0.9989], ["Si", 0.5188, 0.7188, 0.9995], ["Si", 0.7288, 0.5154, 0.0065], ["O", 0.233, 0.8187, 0.4731], ["O", 0.7179, 0.7942, 0.8732], ["Sc", 0.9001, 0.0788, 0.8501], ["Sc", 0.0603, 0.0272, 0.5748], ["Sc", 0.1408, 0.9409, 0.8408], ["O", 0.8927, 0.9933, 0.5384], ["Sc", 0.8469, 0.1708, 0.5289], ["O", 0.7978, 0.2639, 0.4712], ["Sc", 0.5618, 0.5134, 0.6629], ["O", 0.2424, 0.5437, 0.9523], ["O", 0.8603, 0.437, 0.7197], ["Sc", 0.5827, 0.6872, 0.8307], ["O", 0.5587, 0.5231, 0.7958], ["O", 0.319, 0.9903, 0.8269], ["O", 0.5529, 0.5269, 0.471], ["O", 0.3951, 0.4712, 0.545], ["O", 0.1914, 0.8032, 0.8757], ["O", 0.2144, 0.0097, 0.5367], ["O", 0.7587, 0.194, 0.7331], ["Sc", 0.7817, 0.3092, 0.6807], ["Ca", 0.0985, 0.4571, 0.7235], ["O", 0.6472, 0.9626, 0.7229], ["Sc", 0.0588, 0.2956, 0.6241], ["O", 0.5642, 0.2477, 0.9552], ["Ca", 0.0352, 0.7097, 0.6237], ["O", 0.2223, 0.351, 0.5877], ["O", 0.5117, 0.2545, 0.8526], ["Sc", 0.8128, 0.8773, 0.586], ["O", 0.3182, 0.0474, 0.9497], ["O", 0.4422, 0.1802, 0.5832], ["O", 0.9521, 0.2616, 0.9541], ["O", 0.6751, 0.9851, 0.9574], ["Sc", 0.5408, 0.8048, 0.5987], ["Sc", 0.7711, 0.2754, 0.9328], ["O", 0.9097, 0.1476, 0.7947], ["O", 0.06, 0.3816, 0.881], ["O", 0.9762, 0.6866, 0.9511], ["O", 0.3741, 0.8536, 0.7058], ["O", 0.3792, 0.1375, 0.6773], ["O", 0.383, 0.5668, 0.6772], ["O", 0.8428, 0.6994, 0.5978], ["O", 0.6343, 0.6226, 0.986], ["O", 0.7719, 0.4077, 0.8013], ["O", 0.06, 0.8355, 0.5675], ["Sc", 0.5747, 0.8529, 0.5008], ["Ca", 0.4165, 0.5798, 0.9094], ["O", 0.2501, 0.204, 0.4719], ["O", 0.2312, 0.6477, 0.6094], ["Ca", 0.2673, 0.8053, 0.559], ["O", 0.6773, 0.8757, 0.6342], ["O", 0.9027, 0.9681, 0.7146], ["Ca", 0.366, 0.8826, 0.9108], ["O", 0.377, 0.8643, 0.6185], ["Sc", 0.7547, 0.9994, 0.6698], ["Sc", 0.8518, 0.7584, 0.8336], ["Sc", 0.9233, 0.4379, 0.8454], ["O", 0.1827, 0.3102, 0.6752], ["Ca", 0.9965, 0.846, 0.5015], ["Sc", 0.3243, 0.2365, 0.6269], ["O", 0.4567, 0.3726, 0.6327], ["Sc", 0.7856, 0.0353, 0.7638], ["O", 0.159, 0.1034, 0.6261], ["Ca", 0.217, 0.371, 0.8299], ["O", 0.453, 0.9745, 0.4682], ["O", 0.1278, 0.1434, 0.9814], ["O", 0.7866, 0.1148, 0.897], ["O", 0.5963, 0.3982, 0.7141], ["Sc", 0.0294, 0.0459, 0.6739], ["Sc", 0.5483, 0.8043, 0.7282], ["Sc", 0.4332, 0.1859, 0.9109], ["Sc", 0.2953, 0.9731, 0.6613], ["O", 0.3859, 0.3795, 0.9842], ["O", 0.1829, 0.8309, 0.7867], ["Ca", 0.0585, 0.8237, 0.7311], ["O", 0.7733, 0.4436, 0.9649], ["O", 0.0037, 0.2149, 0.5606], ["Sc", 0.7053, 0.5303, 0.7525], ["Ca", 0.5556, 0.1727, 0.7153], ["O", 0.2719, 0.3619, 0.7578], ["Ca", 0.1075, 0.6097, 0.9025], ["O", 0.0255, 0.3998, 0.7921], ["O", 0.382, 0.3757, 0.4437], ["O", 0.8857, 0.8743, 0.4371], ["O", 0.137, 0.8725, 0.6643], ["O", 0.6146, 0.6434, 0.7092], ["Sc", 0.8038, 0.5227, 0.5928], ["Sc", 0.3001, 0.7274, 0.8284], ["Sc", 0.2447, 0.0122, 0.479], ["O", 0.5307, 0.6155, 0.6035], ["Sc", 0.8821, 0.3077, 0.7667], ["O", 0.4661, 0.7501, 0.534], ["O", 0.78, 0.3734, 0.8824], ["Sc", 0.5363, 0.5742, 0.5362], ["O", 0.6525, 0.8888, 0.5528], ["O", 0.9755, 0.4537, 0.5987], ["O", 0.2684, 0.5615, 0.8487], ["O", 0.7427, 0.6949, 0.7887], ["O", 0.6017, 0.5515, 0.8773], ["O", 0.9421, 0.2191, 0.6661], ["Sc", 0.6722, 0.97, 0.8954], ["Ca", 0.7722, 0.6088, 0.9175], ["Sc", 0.2683, 0.208, 0.7236], ["O", 0.9484, 0.9119, 0.8264], ["O", 0.4545, 0.7516, 0.9558], ["O", 0.061, 0.016, 0.4612], ["O", 0.2812, 0.2648, 0.895], ["O", 0.6256, 0.1209, 0.4412], ["O", 0.716, 0.2336, 0.56], ["Ca", 0.7601, 0.4761, 0.4769], ["O", 0.7088, 0.7497, 0.4712], ["Ca", 0.0706, 0.4041, 0.5386], ["O", 0.0702, 0.0946, 0.8724], ["Sc", 0.3189, 0.9448, 0.7638], ["Sc", 0.4965, 0.0866, 0.8237], ["Ca", 0.365, 0.2753, 0.5291], ["Sc", 0.3447, 0.5034, 0.6047], ["Sc", 0.6262, 0.4014, 0.8426], ["O", 0.4161, 0.1116, 0.7638], ["O", 0.7121, 0.5163, 0.5404], ["O", 0.1171, 0.6373, 0.4427], ["O", 0.5015, 0.028, 0.8863], ["Sc", 0.2736, 0.7078, 0.6695], ["O", 0.6713, 0.1626, 0.6541], ["O", 0.1826, 0.0414, 0.7235], ["O", 0.1239, 0.6477, 0.6996], ["Sc", 0.1117, 0.2319, 0.9118], ["O", 0.8697, 0.8732, 0.9864], ["O", 0.6768, 0.0267, 0.8178], ["O", 0.4429, 0.7431, 0.866], ["Ca", 0.4215, 0.4942, 0.745], ["O", 0.4556, 0.7783, 0.782], ["O", 0.913, 0.9833, 0.6273], ["O", 0.9749, 0.4785, 0.4772], ["O", 0.9218, 0.613, 0.8625], ["Sc", 0.5999, 0.255, 0.6052], ["O", 0.708, 0.4175, 0.6337]]}, "definitions": "The barrier for holes is the channel's valence edge less the insulator's, and that for electrons is the insulator's conduction edge less the channel's. By our own rule, the glass's valence edge passes over one filled level for every 20 anions, which in oxides usually puts it 0.2 to 0.7 eV under the highest, and with nitrogen can put it further. Its conduction edge passes over up to as many empty levels that are spread over fewer than ten atoms.", "run_times": ["r²SCAN and HSE06 on the channel's crystal in our DFT code (8 atoms): 26 s on 16 vCPUs (Intel Xeon).", "melt, quench and vibrations of the glass with PET-MAD, 6 runs (108 atoms): 1,575 to 2,418 s each on 4 vCPUs (AMD EPYC, Intel Xeon).", "r²SCAN relaxation of the glass in our DFT code, 6 runs (108 atoms): 128 to 762 s each on 16 vCPUs (AMD EPYC, Intel Xeon).", "levels of the glass in our DFT code, once with HSE06 and twice with dielectric-dependent PBE0, 6 runs (108 atoms): 433 to 566 s each on 16 vCPUs (AMD EPYC, Intel Xeon).", "melt and quench of the insulator on the channel with PET-MAD, 10 runs (224 atoms): 465 to 1,278 s each on 16 vCPUs (AMD EPYC, Intel Xeon).", "r²SCAN relaxation of the stack in our DFT code, 10 runs (224 atoms): 118 to 238 s each on 16 vCPUs (AMD EPYC, Intel Xeon)."]}